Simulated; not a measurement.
{"formula": "Ti2NbMn", "space_group": "P4/mmm", "property": "orbital make-up of the electronic states", "method": {"name": "r²SCAN, with Löwdin's projections of the states", "program": "our DFT code", "known_error": "In our tests on 61 crystals, our DFT code and VASP agreed within 0.05 eV on a centre and 1 point on a share nine times in ten, but another choice of orbitals often changes a share by 10 to 60% of itself, and typically moves a centre by 0.1 eV, or by 0.3 for an early metal's d and 0.7 for a metal's p."}, "notes": ["Our DFT code projects the states on free atoms' orbitals, made orthogonal by Löwdin's method, and our own script averages over energy, so counts and shares are approximate.", "A shell's centre is the mean energy of the middle 80% of its filled states, over all its element's atoms, and its marks are the means around their 10% and 90% points. Its count includes its share of the bonds, so a formally empty shell has one too.", "Energies are from the Fermi level, and states are counted down to −12 eV, or −17 for Ti 3d and Nb 4d. A shell may have gaps between its marks, so its centre is a mean and needn't be a level. Weight in a distant band can pull a mark far out, and the centre too.", "Densities of states are of both spins, and are converged to about 5%, except beside narrow peaks and in dips. Those at the Fermi level are averaged over about 0.1 eV, so beside a steep edge they take in its tail.", "The rest of the states lies in shells that aren't named, such as most elements' outer s, or in no orbital, as between the atoms. Most metals' empty p shells aren't projected on, so their neighbours' counts and shares take in part of that weight."], "structure": {"cell": {"a": 2.985, "c": 6.897}, "sites": [["Ti", "2g", 0, 0, 0.2941], ["Nb", "1c", 0.5, 0.5, 0], ["Mn", "1d", 0.5, 0.5, 0.5]], "relaxed_in": "r²SCAN", "starting_structure": "a calculated one from the Alexandria database"}, "values": {"filled_shells": {"Ti 3d": {"electrons_per_atom": 2.9, "centre_eV": -1.61, "lower_mark_eV": -3.0, "upper_mark_eV": -0.4}, "Nb 4d": {"electrons_per_atom": 4.5, "centre_eV": -1.59, "lower_mark_eV": -3.1, "upper_mark_eV": -0.3}, "Mn 3d": {"electrons_per_atom": 6.0, "centre_eV": -1.34, "lower_mark_eV": -2.7, "upper_mark_eV": -0.4}}, "states_at_the_fermi_level_per_eV_per_atom": 0.75, "mean_states_per_eV_per_atom_in_ranges_from_the_fermi_level": {"−1.5 to 0 eV": 1.62, "−0.3 to 0 eV": 1.05, "0 to 0.3 eV": 0.63, "0 to 1.5 eV": 0.78}, "shares_at_the_fermi_level_percent": {"Ti 3d": 39, "Nb 4d": 31, "Mn 3d": 15, "the rest": 15}, "states_at_the_fermi_level_per_eV_per_atom_of_its_element": {"Ti 3d": 0.58, "Nb 4d": 0.93, "Mn 3d": 0.44}}, "ground_state": {"method": "r²SCAN", "program": "our DFT code", "energy_above_hull_meV_per_atom": 32, "magnetic_order": "none"}, "notes_on_the_results": {"notes": ["Within 1.5 eV of the Fermi level the density of states, per eV and atom and averaged over about 0.1 eV, is highest (2.01) at −1.20 eV. It stays above half of that from −1.68 to −0.18 eV, which reaches beyond those 1.5 eV. Within 1.5 eV of the Fermi level it is lowest (0.52) at +0.30 eV."]}, "run_times": {"this_property": ["Our DFT code, r²SCAN single point with density of states (4 atoms, 720 k-points, 4,840-point k-mesh for the density of states): 23 s on 4 vCPUs (AMD EPYC)."]}}